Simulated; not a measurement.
{"formula": "Ti3Ni4Bi4", "space_group": "I-42m", "property": "elastic stiffness", "method": {"name": "r²SCAN, from the stresses under strains of about 1% with the atoms relaxed, at 0 K", "program": "dft", "known_error": "In our tests of r²SCAN on semiconductors and insulators without moments, the bulk modulus was typically 6% from the measured one (167 crystals), and the shear modulus 4%, mostly too high (57)."}, "notes": ["The constants are the independent ones, in Voigt's notation, with x along a and y in the plane of a and b.", "The first three moduli are a polycrystal's, as Hill's means of Reuss's and Voigt's bounds, and they give the sound speeds and the Debye temperature. The hydrostatic bulk modulus is a single crystal's, in the limit of zero pressure. The minimum conductivity is Cahill's estimate of what vibrations alone would carry in the same solid fully disordered, at high temperature, and isn't the crystal's.", "An elastically stable crystal can still have unstable vibrations.", "The values leave out spin–orbit coupling.", "The remaining notes are on the crystal's structure and ground state.", "Without spin–orbit coupling, the gap in r²SCAN of a compound of Pb, Bi or Po can be far wider than the real one, as it is in PbTe and Bi₂Te₃."], "values": {"bulk_modulus_GPa": 109, "shear_modulus_GPa": 55.0, "young_modulus_GPa": 141, "poisson_ratio": 0.28, "elastically_stable": true, "elastic_constants_GPa": {"C11": 183, "C12": 74.7, "C13": 72.7, "C33": 177, "C44": 54.6, "C66": 58.2}, "density_g_per_cm3": 9.36, "hydrostatic_bulk_modulus_GPa": 109, "bulk_modulus_bounds_GPa": [109, 109], "shear_modulus_bounds_GPa": [55.0, 55.0], "universal_anisotropy_index": 0.0, "bulk_over_shear_modulus": 1.99, "young_moduli_along_x_y_z_GPa": [140, 140, 136], "linear_compressibilities_along_x_y_z_per_TPa": [2.97, 2.97, 3.21], "longitudinal_sound_speed_km_per_s": 4.42, "transverse_sound_speed_km_per_s": 2.42, "mean_sound_speed_km_per_s": 2.7, "debye_temperature_K": 298, "minimum_lattice_thermal_conductivity_W_per_m_K": 0.71}, "structure": {"cell": {"a": 6.024, "c": 11.875}, "sites": [["Ti", "2a", 0, 0, 0], ["Ti", "4d", 0, 0.5, 0.25], ["Ni", "8i", 0.2308, 0.2308, 0.1303], ["Bi", "4c", 0, 0.5, 0], ["Bi", "4e", 0, 0, 0.2702]], "relaxed_in": "r²SCAN", "starting_structure": "a calculated one from the Open Quantum Materials Database"}, "ground_state": {"method": "r²SCAN", "program": "dft", "energy_above_hull_meV_per_atom": 0, "magnetic_order": "none"}, "run_times": {"this_property": ["r²SCAN relaxation in a fixed cell for the elastic constants, 5 runs (11 atoms, 245 k-points): from 11 s (2 steps) to 34 s (4 steps) on 16 vCPUs (AMD EPYC), summing to 2.1 min."]}}